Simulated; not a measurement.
{"formula": "MnWO4", "space_group": "P2/c", "property": "surface energy and band edges", "of": {"face": "(0 1 1)", "termination": "O, with Mn at 0.09 Å beneath it as cut"}, "method": {"name": "r²SCAN+U (U = 1.7 eV on Mn and 3 eV on W) on a slab, with HSE06 for the band edges that are marked so", "program": "dft", "known_error": "Magnets with a gap are untested, and on ten faces of other crystals ionisation energies were on average 0.8 eV too low in r²SCAN and 0.4 eV off in HSE06, and up to 1.7 and 1.1 too low. No slab in those tests had a U."}, "notes": ["The slab was started in the crystal's magnetic order, and no other was tried at the face.", "The moments are sizes, for each element's outermost atoms, however deep those lie. Each is within a sphere whose radius is about 0.4 of its atom's shortest bond, so a change in that bond at the face changes the value by that alone.", "The cut breaks 10.9 Mn–O (2.12 to 2.14 Å) and 5.4 W–O (2.14 Å) bonds per nm², for the two new faces together.", "With a U, the d or f electrons at a face may have several states, and no other was sought.", "The slab is bare and stoichiometric. A learned potential (PET-OMat) chose its cut and starting positions, from which r²SCAN+U relaxed it, with its middle held. A reconstruction may have been missed.", "The values leave out spin–orbit coupling.", "The remaining notes are on the crystal's structure and ground state.", "In our tests on oxides of divalent Mn or Ni, the gap in r²SCAN with a U was mostly too narrow, by up to 1.8 eV.", "r²SCAN+U can choose the wrong magnetic order, or give one to a crystal that really has none."], "values": {"surface_energy_J_per_m2": 0.9, "ionisation_energy_eV": 5.46, "electron_affinity_eV": 2.87, "ionisation_energy_hse06_eV": 6.03, "electron_affinity_hse06_eV": 2.67, "gap_at_face_eV": 2.58, "tensile_surface_stress_averaged_over_directions_N_per_m": 0.9, "outer_atoms_move_out_from_slab_middle_A": {"O": -0.08}, "moment_within_spheres_of_topmost_atoms_μB": {"Mn": 4.05}, "their_moment_within_spheres_in_the_crystal_μB": {"Mn": 4.18}}, "structure": {"cell": {"a": 4.824, "b": 5.772, "c": 5, "beta": 91.1}, "sites": [["Mn", "2e", 0, 0.1816, 0.25], ["W", "2f", 0.5, 0.6799, 0.25], ["O", "4g", 0.2483, 0.1263, 0.6048], ["O", "4g", 0.2898, 0.3969, 0.0578]], "relaxed_in": "r²SCAN+U (U = 1.7 eV on Mn and 3 eV on W)", "starting_structure": "a measured one from the Crystallography Open Database", "slab": {"atoms": 120, "thickness_A": 18.9, "surface_cell": {"a": 7.64, "b": 9.65, "gamma": 89.3}}}, "ground_state": {"method": "r²SCAN+U", "program": "dft", "energy_above_hull_meV_per_atom": 0, "magnetic_order": "antiferromagnetic"}, "run_times": {"this_property": ["The learned potential PET-OMat, first guess at the structure, which DFT may not use (24 atoms): 10 s on 4 vCPUs (Intel Xeon).", "The learned potential PET-OMat, screening and relaxations of candidate slabs, 4 runs: from 2.0 min (at most 96 atoms, 1 face) to 8.7 min (at most 200 atoms, 4 faces) on 16 vCPUs, summing to 17 min.", "r²SCAN+U relaxation in a fixed cell (48 atoms, 8 k-points, spin-polarised, cell with vacuum, 5 steps): 4.0 min on 4 vCPUs (Intel Xeon Platinum 8259CL).", "r²SCAN+U relaxation in a fixed cell, 5 runs (spin-polarised, cell with vacuum): from 69 s (72 atoms, 6 k-points, 7 steps) to 4.3 min (120 atoms, 8 k-points, 7 steps) on 16 vCPUs (AMD EPYC), summing to 13 min.", "r²SCAN+U single point, 2 runs (spin-polarised): 24 s (24 atoms, 75 k-points) and 7.6 min (48 atoms, 15 k-points, cell with vacuum) on 4 vCPUs.", "r²SCAN+U single point, 10 runs (spin-polarised): from 13 s (24 atoms, 63 k-points) to 2.2 min (120 atoms, 10 k-points, cell with vacuum) on 16 vCPUs (AMD EPYC), summing to 8.0 min.", "r²SCAN+U single point with band energies, 3 runs (spin-polarised, cell with vacuum): from 92 s (72 atoms, 15 k-points, bands at 22 k-points) to 5.5 min (120 atoms, 10 k-points, bands at 22 k-points) on 16 vCPUs (AMD EPYC), summing to 10 min.", "r²SCAN+U single point with band energies (24 atoms, 30 k-points, bands at 1 k-point, spin-polarised): 25 s on 4 vCPUs (AMD EPYC).", "HSE06 single point with band energies (24 atoms, 30 k-points, bands at 4 k-points, spin-polarised): 33 s on 16 vCPUs (AMD EPYC 9R05).", "HSE06 single point, 2 runs (spin-polarised, cell with vacuum): 31 min (48 atoms, 6 k-points) and 60 min (72 atoms, 3 k-points) on 16 vCPUs (AMD EPYC).", "HSE06 single point (72 atoms, 4 k-points, spin-polarised, cell with vacuum): 54 min on 32 vCPUs (AMD EPYC).", "Together these used 67 vCPU-hours.", "These runs were for 3 cuts of its faces together."]}}